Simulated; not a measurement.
{"subject": "A step of wet etching: the Si–H bond of SiH(SiH₃)₂–H, attacked in water by H₂O₂, as an oxidant, with 3 further water molecules", "context": "The cluster is a free molecule that stands for one site of silicon, with no lattice to hold it. The etchant is met in peroxide baths. Clusters and etchants are crossed systematically, so this needn't be a workable etch, and one step's rate isn't a film's etch rate.", "cluster_smiles": "[SiH3][SiH:1]([SiH3])[H:2]", "etchant_smiles": "[OH:3][OH:4]", "numbered_atoms": "1 is the centre, 2 leaves it, and 3 or an atom like it attacks, and parts from 4. Protons on N, O, S and halogens are free to move, so the names are of the starting forms.", "total_charge": 0, "method": {"search": "A learned potential (OrbMol-v2), with a correction for the solvent that we fitted to DFT, searched at random for the complexes, intermediates and saddles, with protons passing directly or by way of the other molecules. It kept only paths on which the named etchant breaks the named bond, though a water may bind the centre too, and which leave the cluster's other bonds whole. So an attack by another of the molecules, on another bond or on a capping group may be faster. Most of that search ran on a quicker network that we taught to copy the potential, which then refined the lowest. A further search sought only a 1,2-shift, in which the oxidant's O binds one end of the bond, and the other end moves on to it as the oxidant splits. All structures are closed shells, so no path by way of radicals, or of the solid's own electrons and holes, was searched.", "structures_and_vibrations": "B3LYP-D4 in PySCF, in a C-PCM continuum of water with SMD's radii (but at least 2 Å for metals), then converged the lowest candidates, followed each saddle downhill to both its ends by relaxations in short steps, and gave the vibrations, by differences of its forces. Its basis is def2-SVP on H to F, and def2-TZVP on heavier atoms without the main groups' f functions, with diffuse functions on N, chalcogens and halogens. Every structure, vibration and energy here is from DFT or beyond. ", "energies": "Final energies are single points by PySCF, in the def2-TZVPD basis with density fitting, in SMD's continuum of water at 25 °C, with SMD18's radii for Br and I and at least 2 Å for each metal. Elements past Kr have def2's scalar-relativistic core potentials, and there is no other relativity, no spin–orbit coupling and no counterpoise correction. The second continuum is C-PCM, with 1.2 times the van der Waals radii (1.32 Å for H, and at least 2.4 Å for metals) and no surface tensions. The values in a vacuum are on the same structures. There most ions with two or more negative charges don't bind their last electrons, which only the basis holds in. CCSD(T) is a composite estimate of its basis limit in a vacuum, with ωB97M-V's solvation energy added: Hartree–Fock in quadruple zeta, MP2's correlation extrapolated from triple and quadruple zeta (both by PySCF), and Psi4's DLPNO-CCSD(T) less its local MP2 in triple zeta, with its normal cut-offs, but for a tight one on pairs and looser ones on triples. The bases are jun-cc-pV(n+d)Z for H, B to F and Al to Cl, cc-pwCVnZ for the d block, and aug-cc-pwCVnZ less its highest diffuse shell for the heavier p block, with core potentials from Cu on. The d block's outer cores and the heavier p block's d shells are correlated, and other cores are frozen. On 14 small reactions of ours, the local approximation was 0.014 eV (0.6% of their mean size) from canonical CCSD(T) on average, and at most 0.04 eV (3%), and bound every complex a little too weakly.", "charges_and_bond_orders": "Charges, Wiberg's bond orders (both in intrinsic atomic orbitals) and frontier levels are ωB97M-V's in SMD. Atoms are numbered by their lines in that point's own structure, and angles are in degrees.", "free_energies": "A free energy adds to each method's energy the zero-point and thermal terms of a rigid rotor and harmonic oscillator, with Grimme's free-rotor entropy for soft modes, at 1 mol/L. Each state is the lowest arrangement that was found for it, with no symmetry number or entropy of conformers, so values are for one bond. Changes of conformer and of hydrogen bonds, the moves of protons away from an intermediate's centre or within the reactants' and products' complexes, and a metal's uptake of water are all taken to be fast.", "barriers_and_rates": "The barrier is the largest rise in free energy along the path, from the separate reactants, their complex, or any intermediate that is reached before that rise's top. B3LYP-D4, with estimated thermal terms, judges which minima off the path are so reached. But where such a minimum seemed deep enough to raise the barrier, and its way in lay within about 30 kJ/mol of that top, ωB97M-V at 25 °C settles it for all methods. Every method's barrier is along the path that is lowest by ωB97M-V, which needn't be its own lowest. Rates are Eyring's, with no tunnelling or recrossing. The continuum is that of pure water at 25 °C at every temperature, which is a rough stand-in for a hot or concentrated bath, and its own entropy is counted in the energy. Bringing molecules together costs a gas's entropy here, so a barrier from the separate reactants probably grows too fast with temperature, by roughly 15 kJ/mol in 100 K, and these rates give no reliable activation energy."}, "known_errors": "These calculations missed their check against measurements, in every method. On 31 measured rates of molecules in water, ωB97M-V's barriers are 13 kJ/mol (17%) off on average, which is over a hundredfold in rate. It orders 49 of 53 clearly different pairs of molecules' rates rightly, but its differences are about as far off as the measured ones are large. Against 19 etch rates of Si, Ge and their compounds, each taken as one site's barrier, it's 27 kJ/mol (30%) off, and orders only 16 of 21 clear pairs rightly, so it doesn't predict selectivities. Its 22 activation energies are 30 kJ/mol (51%) too low on average. No molecule tested an oxidation, fluoride's attack on Si, or any bond of Si or Ge but Si–O, and nothing tested HfO₂, ZrO₂, a low-k film or any III–V compound but AlN. For Si–Si and Si–H bonds, ωB97M-V's barriers are 4 kJ/mol (5%) off on average against five etch rates of silicon, in baths with no oxidant. In our oxidations by peroxides, ωB97M-V is on average 14 kJ/mol (about 12% of the barrier) above CCSD(T) at 100 highest saddles whose O–O is over 1.7 Å, by up to 49, but on average level with it at 292 shorter ones. So a barrier with a long O–O is probably too high, and its choice between two mechanisms with unlike O–O lengths is unreliable. The products' complex is the lowest oxidised form that was found, which may lie further steps beyond the last saddle. In our own tests, three new searches in place of the one, with an earlier and less thorough way of following them up, moved 102 barriers by 4 kJ/mol (6%) on average, 13 of them by over 10, and by at most 26. Converging and vibrating the structures again in a triple-zeta basis on every atom moved 21 smaller cases' barriers by 1.2 kJ/mol (1.4%) on average, and by at most 4. The forces leave out the grid's response. Adding it, on a finer grid, moved 34 structures' free energies by 0.3 kJ/mol on average (0.4% of a typical barrier), and by at most 3.", "separate_reactants": {"about": "The zero of every level is the cluster alone at 1 mol/L, and the etchant together with its waters at 1 mol/L, each in the continuum.", "cluster": {"centre": "Si2", "centre's_charge": 0.2, "centre's_neighbours": [{"atoms": "Si2–H7", "group": "H, which leaves", "length_ang": 1.489, "bond_order": 0.96, "charge": -0.11}, {"atoms": "Si2–Si1", "group": "SiH₃", "length_ang": 2.347, "bond_order": 1.01, "charge": 0.4, "angle_from_the_leaving_atom": 110}, {"atoms": "Si2–Si3", "group": "SiH₃", "length_ang": 2.348, "bond_order": 1.01, "charge": 0.4, "angle_from_the_leaving_atom": 110}, {"atoms": "Si2–H8", "group": "H", "length_ang": 1.489, "bond_order": 0.96, "charge": -0.11, "angle_from_the_leaving_atom": 108}], "highest_filled_eV": -9.796, "lowest_empty_eV": 1.121}, "etchant_with_its_waters": {"molecules": "H₂O₂ + 3 H₂O", "highest_filled_eV": -10.452}}, "mechanism": "oxidation in several steps", "lowest_path_found": [{"point": "the reactants' complex", "molecules": "Si₃H₈ + H₂O₂ + 3 H₂O", "free_energy_at_25_C_kJ_per_mol": {"ωB97M-V": 30.3, "PBE0-D3(BJ)": 30.1, "r²SCAN-D4": 30.2, "LC-ωPBE-D3(BJ)": 30.8, "CCSD(T)": 32.8, "ωB97M-V in C-PCM": 36.2}, "energy_without_thermal_terms_by_ωB97M-V_kJ_per_mol": -18.4, "centre": "Si2", "centre's_charge": 0.2, "centre's_neighbours": [{"atoms": "Si2–H4", "group": "H, which leaves", "length_ang": 1.486, "bond_order": 0.96, "charge": -0.11}, {"atoms": "Si2–Si1", "group": "SiH₃", "length_ang": 2.348, "bond_order": 1.01, "charge": 0.4, "angle_from_the_leaving_atom": 110}, {"atoms": "Si2–Si3", "group": "SiH₃", "length_ang": 2.347, "bond_order": 1.01, "charge": 0.4, "angle_from_the_leaving_atom": 111}, {"atoms": "Si2–H13", "group": "H", "length_ang": 1.49, "bond_order": 0.96, "charge": -0.11, "angle_from_the_leaving_atom": 108}]}, {"point": "saddle 1", "what": "Between the two ends of its descents, Si2–O5 forms, H21 moves from O8 to O7 and H22 moves from O5 to O8.", "unstable_mode_per_cm": "407i", "that_mode_mostly_changes": ["O8–H21", "O7–H21"], "free_energy_at_25_C_kJ_per_mol": {"ωB97M-V": 108.8, "PBE0-D3(BJ)": 100.0, "r²SCAN-D4": 89.2, "LC-ωPBE-D3(BJ)": 111.3, "CCSD(T)": 124.7, "ωB97M-V in C-PCM": 116.8}, "energy_without_thermal_terms_by_ωB97M-V_kJ_per_mol": 63.7, "note": "By ωB97M-V, with the thermal terms, it lies under a neighbouring minimum, and so is no barrier from that side.", "centre": "Si2", "centre's_charge": 0.42, "centre's_neighbours": [{"atoms": "Si2–H4", "group": "H, which leaves", "length_ang": 1.494, "bond_order": 0.91, "charge": -0.16}, {"atoms": "Si2–Si1", "group": "SiH₃", "length_ang": 2.357, "bond_order": 0.95, "charge": 0.33, "angle_from_the_leaving_atom": 121}, {"atoms": "Si2–Si3", "group": "SiH₃", "length_ang": 2.444, "bond_order": 0.84, "charge": 0.23, "angle_from_the_leaving_atom": 94}, {"atoms": "Si2–O5", "group": "O(O)", "length_ang": 2.04, "bond_order": 0.27, "charge": -0.51, "hydrogen_bonds_accepted": 2, "angle_from_the_leaving_atom": 85}, {"atoms": "Si2–H13", "group": "H", "length_ang": 1.491, "bond_order": 0.92, "charge": -0.16, "angle_from_the_leaving_atom": 117}], "other_changing_bonds": [{"atoms": "O5–H22", "length_ang": 1.559, "bond_order": 0.18}, {"atoms": "O7–H21", "length_ang": 1.156, "bond_order": 0.47}, {"atoms": "O8–H21", "length_ang": 1.273, "bond_order": 0.36}, {"atoms": "O8–H22", "length_ang": 1.025, "bond_order": 0.66}]}, {"point": "intermediate 1", "what": "an adduct", "molecules": "Si₃H₉O₂⁻ + H₃O⁺ + 2 H₂O", "free_energy_at_25_C_kJ_per_mol": {"ωB97M-V": 111.5, "PBE0-D3(BJ)": 103.6, "r²SCAN-D4": 93.9, "LC-ωPBE-D3(BJ)": 114.5, "CCSD(T)": 126.6, "ωB97M-V in C-PCM": 118.3}, "energy_without_thermal_terms_by_ωB97M-V_kJ_per_mol": 63.2, "centre": "Si2", "centre's_charge": 0.41, "centre's_neighbours": [{"atoms": "Si2–H4", "group": "H, which leaves", "length_ang": 1.497, "bond_order": 0.89, "charge": -0.17}, {"atoms": "Si2–Si1", "group": "SiH₃", "length_ang": 2.346, "bond_order": 0.98, "charge": 0.34, "angle_from_the_leaving_atom": 119}, {"atoms": "Si2–Si3", "group": "SiH₃", "length_ang": 2.438, "bond_order": 0.85, "charge": 0.23, "angle_from_the_leaving_atom": 95}, {"atoms": "Si2–O5", "group": "O(O)", "length_ang": 2.029, "bond_order": 0.28, "charge": -0.5, "hydrogen_bonds_accepted": 2, "angle_from_the_leaving_atom": 80}, {"atoms": "Si2–H13", "group": "H", "length_ang": 1.496, "bond_order": 0.9, "charge": -0.17, "angle_from_the_leaving_atom": 122}]}, {"point": "saddle 2", "what": "Between the two ends of its descents, H4–O6 forms, Si2–H4 breaks and O5–O6 breaks.", "unstable_mode_per_cm": "558i", "that_mode_mostly_changes": ["H4–O6", "O5–O6"], "free_energy_at_25_C_kJ_per_mol": {"ωB97M-V": 145.8, "PBE0-D3(BJ)": 132.1, "r²SCAN-D4": 103.1, "LC-ωPBE-D3(BJ)": 165.8, "CCSD(T)": 148.7, "ωB97M-V in C-PCM": 148.9}, "energy_without_thermal_terms_by_ωB97M-V_kJ_per_mol": 102.1, "centre": "Si2", "centre's_charge": 0.49, "centre's_neighbours": [{"atoms": "Si2–H4", "group": "H, which leaves", "length_ang": 1.551, "bond_order": 0.7, "charge": -0.13}, {"atoms": "Si2–Si1", "group": "SiH₃", "length_ang": 2.419, "bond_order": 0.86, "charge": 0.27, "angle_from_the_leaving_atom": 91}, {"atoms": "Si2–Si3", "group": "SiH₃", "length_ang": 2.35, "bond_order": 0.97, "charge": 0.33, "angle_from_the_leaving_atom": 120}, {"atoms": "Si2–O6", "group": "O(O)", "length_ang": 1.857, "bond_order": 0.4, "charge": -0.53, "hydrogen_bonds_accepted": 1, "angle_from_the_leaving_atom": 64}, {"atoms": "Si2–H13", "group": "H", "length_ang": 1.494, "bond_order": 0.9, "charge": -0.17, "angle_from_the_leaving_atom": 125}], "other_changing_bonds": [{"atoms": "H4–O6", "length_ang": 1.814, "bond_order": 0.16}, {"atoms": "O5–O6", "length_ang": 1.644, "bond_order": 0.75}]}, {"point": "the products' complex", "molecules": "Si₃H₈O + 4 H₂O", "free_energy_at_25_C_kJ_per_mol": {"ωB97M-V": -383.7, "PBE0-D3(BJ)": -382.8, "r²SCAN-D4": -384.2, "LC-ωPBE-D3(BJ)": -385.9, "CCSD(T)": -389.7, "ωB97M-V in C-PCM": -382.5}, "energy_without_thermal_terms_by_ωB97M-V_kJ_per_mol": -441.7, "centre": "Si2", "centre's_charge": 0.68, "centre's_neighbours": [{"atoms": "Si2–H4", "group": "H(O), which leaves", "length_ang": 2.954, "bond_order": 0, "charge": 0.38}, {"atoms": "Si2–Si1", "group": "SiH₃", "length_ang": 2.351, "bond_order": 0.98, "charge": 0.36}, {"atoms": "Si2–Si3", "group": "SiH₃", "length_ang": 2.355, "bond_order": 0.97, "charge": 0.34}, {"atoms": "Si2–O6", "group": "OH", "length_ang": 1.669, "bond_order": 0.75, "charge": -0.9, "hydrogen_bonds_accepted": 0}, {"atoms": "Si2–H13", "group": "H", "length_ang": 1.492, "bond_order": 0.9, "charge": -0.16}]}], "barrier": {"at_25_C_kJ_per_mol": {"ωB97M-V": 145.8, "PBE0-D3(BJ)": 132.1, "r²SCAN-D4": 103.1, "LC-ωPBE-D3(BJ)": 165.8, "CCSD(T)": 148.7, "ωB97M-V in C-PCM": 148.9}, "range_over_the_methods_kJ_per_mol": 62.7, "that_range_as_percent_of_ωB97M-V's_barrier": 43, "by_ωB97M-V_it_runs": "from the separate reactants to saddle 2", "its_parts_by_ωB97M-V_kJ_per_mol": {"energy_in_a_vacuum": 77.5, "the_continuum": 24.5, "zero_point_energy": -4.1, "thermal_enthalpy": 1.2, "minus_T_times_entropy": 46.6}, "the_same_rise_by_the_structures'_B3LYP-D4_kJ_per_mol": 140.6}, "rates": [{"celsius": 25, "barrier_by_ωB97M-V_kJ_per_mol": 145.8, "log10_of_the_rate_per_second_with_1_mol_per_L_of_etchant": {"ωB97M-V": -12.8, "PBE0-D3(BJ)": -10.3, "r²SCAN-D4": -5.3, "LC-ωPBE-D3(BJ)": -16.3, "CCSD(T)": -13.3, "ωB97M-V in C-PCM": -13.3}, "log10_of_the_dilute_rate_constant_from_the_separate_reactants_by_ωB97M-V_L_per_mol_s": -12.8}, {"celsius": 80, "barrier_by_ωB97M-V_kJ_per_mol": 155.1, "log10_of_the_rate_per_second_with_1_mol_per_L_of_etchant": {"ωB97M-V": -10.1, "PBE0-D3(BJ)": -8.0, "r²SCAN-D4": -3.8, "LC-ωPBE-D3(BJ)": -13.0, "CCSD(T)": -10.5, "ωB97M-V in C-PCM": -10.5}}], "another_path": {"mechanism": "oxidation in one step", "points": ["the reactants' complex", {"point": "saddle 3", "what": "Between the two ends of its descents, Si2–O6 forms, H4–O6 forms, Si2–H4 breaks, O5–O6 breaks, H19 moves from O8 to O7, H21 moves from O9 to O5, H22 moves from O6 to O8 and H24 moves from O7 to O9.", "unstable_mode_per_cm": "656i", "that_mode_mostly_changes": ["H4–O6", "O5–O6", "O5–H21"], "free_energy_at_25_C_kJ_per_mol": {"ωB97M-V": 158.9, "PBE0-D3(BJ)": 135.7, "r²SCAN-D4": 103.2, "LC-ωPBE-D3(BJ)": 174.2, "CCSD(T)": 161.4, "ωB97M-V in C-PCM": 166.0}, "energy_without_thermal_terms_by_ωB97M-V_kJ_per_mol": 111.5, "centre": "Si2", "centre's_charge": 0.48, "centre's_neighbours": [{"atoms": "Si2–H4", "group": "H, which leaves", "length_ang": 1.599, "bond_order": 0.57, "charge": -0.18}, {"atoms": "Si2–Si1", "group": "SiH₃", "length_ang": 2.354, "bond_order": 0.96, "charge": 0.33, "angle_from_the_leaving_atom": 97}, {"atoms": "Si2–Si3", "group": "SiH₃", "length_ang": 2.367, "bond_order": 0.93, "charge": 0.33, "angle_from_the_leaving_atom": 93}, {"atoms": "Si2–O6", "group": "O(O)", "length_ang": 1.782, "bond_order": 0.52, "charge": -0.54, "hydrogen_bonds_accepted": 1, "angle_from_the_leaving_atom": 63}, {"atoms": "Si2–H13", "group": "H", "length_ang": 1.521, "bond_order": 0.8, "charge": -0.23, "angle_from_the_leaving_atom": 155}], "other_changing_bonds": [{"atoms": "H4–O6", "length_ang": 1.78, "bond_order": 0.19}, {"atoms": "O5–O6", "length_ang": 1.651, "bond_order": 0.76}, {"atoms": "O5–H21", "length_ang": 1.378, "bond_order": 0.28}, {"atoms": "O7–H24", "length_ang": 1.468, "bond_order": 0.23}, {"atoms": "O9–H21", "length_ang": 1.087, "bond_order": 0.56}, {"atoms": "O9–H24", "length_ang": 1.051, "bond_order": 0.61}]}, "the products' complex"], "barrier_at_25_C_kJ_per_mol": {"ωB97M-V": 158.9, "PBE0-D3(BJ)": 135.7, "r²SCAN-D4": 103.2, "LC-ωPBE-D3(BJ)": 174.2, "CCSD(T)": 161.4, "ωB97M-V in C-PCM": 166.0}}, "rival_saddles": [{"between_the_same_states_as": "saddle 3", "point": "saddle 4", "what": "Between the two ends of its descents, Si2–O6 forms, H4–O6 forms, Si2–H4 breaks, O5–O6 breaks, H18 moves from O6 to O9, H19 moves from O7 to O5, H22 moves from O8 to O7 and H23 moves from O9 to O8.", "unstable_mode_per_cm": "796i", "that_mode_mostly_changes": ["H4–O6", "Si2–H4"], "free_energy_at_25_C_kJ_per_mol": {"ωB97M-V": 183.4, "PBE0-D3(BJ)": 143.7, "r²SCAN-D4": 101.0, "LC-ωPBE-D3(BJ)": 207.7, "CCSD(T)": 151.5, "ωB97M-V in C-PCM": 183.9}, "energy_without_thermal_terms_by_ωB97M-V_kJ_per_mol": 147.9, "centre": "Si2", "centre's_charge": 0.25, "centre's_neighbours": [{"atoms": "Si2–H4", "group": "H, which leaves", "length_ang": 1.643, "bond_order": 0.53, "charge": 0.06}, {"atoms": "Si2–Si1", "group": "SiH₃", "length_ang": 2.348, "bond_order": 1.0, "charge": 0.42, "angle_from_the_leaving_atom": 106}, {"atoms": "Si2–Si3", "group": "SiH₃", "length_ang": 2.35, "bond_order": 0.99, "charge": 0.43, "angle_from_the_leaving_atom": 101}, {"atoms": "Si2–O6", "group": "OH(O)", "length_ang": 2.846, "bond_order": 0.14, "charge": -0.49, "hydrogen_bonds_accepted": 0, "angle_from_the_leaving_atom": 10}, {"atoms": "Si2–H13", "group": "H", "length_ang": 1.486, "bond_order": 0.96, "charge": -0.09, "angle_from_the_leaving_atom": 105}], "other_changing_bonds": [{"atoms": "H4–O6", "length_ang": 1.256, "bond_order": 0.39}, {"atoms": "O5–O6", "length_ang": 1.843, "bond_order": 0.54}]}], "net_reaction": {"about": "That bond's reaction with the neutral reagent, between separate molecules in the continuum with no explicit water, each at 1 mol/L but for water, which is pure. The path's own products may differ from these, as by taking up water. Against eight measured equilibria, ωB97M-V's net reactions are 28 kJ/mol (109%) too favourable for the four in which HF replaces a borate's OH, and 6 (47%) off on average for the rest.", "smiles": "OO + [SiH3][SiH2][SiH3] >> O + O[SiH]([SiH3])[SiH3]", "free_energy_at_25_C_kJ_per_mol": {"ωB97M-V": -398.8, "PBE0-D3(BJ)": -393.0, "r²SCAN-D4": -395.1, "LC-ωPBE-D3(BJ)": -399.4, "CCSD(T)": -409.6, "ωB97M-V in C-PCM": -396.2}, "energy_without_thermal_terms_by_ωB97M-V_kJ_per_mol": -415.7}, "starts_in_the_search": 11263, "doubts": ["Some of these results are doubtful; see the notes after them."], "series": ["Si–H, with H or SiH₃ on the centre, in which what changes is the number of SiH₃ groups on the centre", "MH–H with two M′H₃ groups, in which what changes is the elements M and M′", "SiH(SiH₃)₂–H with each etchant"], "structures_ang": {"the separate cluster": ["Si 0.111 -1.782 0.814", "Si -0.860 0.305 0.353", "Si 0.521 1.559 -1.073", "H 0.327 -2.533 -0.451", "H 1.427 -1.596 1.481", "H -0.759 -2.597 1.703", "H -2.189 0.105 -0.289", "H -1.071 1.049 1.626", "H -0.070 2.893 -1.359", "H 0.709 0.839 -2.360", "H 1.854 1.757 -0.445"], "the reactants' complex": ["Si 1.220 -2.592 1.278", "Si 2.365 -0.674 0.556", "Si 1.416 1.241 1.525", "H 2.330 -0.584 -0.927", "O 0.508 1.425 -2.022", "O -0.612 2.176 -2.540", "O -2.195 2.282 -0.360", "O -2.305 -0.449 0.154", "O -0.584 -1.042 -1.942", "H -0.245 -2.428 1.089", "H 1.480 -2.814 2.726", "H 1.660 -3.802 0.532", "H 3.792 -0.777 0.972", "H -0.057 1.247 1.345", "H 1.977 2.488 0.942", "H 1.703 1.240 2.986", "H 0.161 0.490 -2.031", "H -1.882 -0.744 0.977", "H -1.195 2.278 -1.736", "H -1.736 2.706 0.382", "H -2.260 1.333 -0.103", "H -3.186 -0.857 0.163", "H -1.248 -0.914 -1.225", "H -1.106 -1.231 -2.737"], "saddle 1": ["Si 1.322 -0.226 1.209", "Si 1.187 0.772 -0.921", "Si 3.543 1.420 -0.937", "H 1.288 -0.049 -2.164", "O -0.768 0.190 -0.903", "O -1.446 0.535 -2.144", "O -3.135 -1.270 1.469", "O -2.451 0.978 0.881", "O -1.669 -2.277 -0.381", "H 0.064 -0.716 1.837", "H 2.254 -1.388 1.129", "H 1.935 0.750 2.155", "H 0.683 2.167 -1.073", "H 3.949 2.075 -2.226", "H 4.522 0.294 -0.775", "H 3.942 2.409 0.119", "H -1.992 1.435 1.604", "H -1.072 -0.106 -2.776", "H -0.949 -2.852 -0.079", "H -2.563 -1.794 0.794", "H -2.833 -0.173 1.268", "H -1.740 0.755 0.176", "H -2.833 -1.522 2.358", "H -1.239 -1.406 -0.620"], "intermediate 1": ["Si 0.337 2.486 -0.961", "Si 1.242 0.349 -0.619", "Si 3.553 1.123 -0.533", "H 1.257 -0.228 0.762", "O -0.603 -0.494 -0.551", "O -1.309 -0.428 -1.816", "O -2.530 -1.961 2.185", "O -2.309 0.354 1.275", "O -1.006 -2.880 0.452", "H 0.800 3.398 0.125", "H 0.852 3.062 -2.237", "H -1.149 2.578 -1.003", "H 1.449 -0.508 -1.828", "H 4.022 1.858 -1.755", "H 4.547 0.009 -0.372", "H 3.862 2.055 0.602", "H -1.641 0.130 0.554", "H -0.739 -0.952 -2.409", "H -1.889 -2.449 1.481", "H -3.436 -2.295 2.060", "H -2.504 -0.946 1.880", "H -1.859 0.971 1.873", "H -0.179 -3.231 0.820", "H -0.768 -2.000 0.014"], "saddle 2": ["Si -0.240 -0.361 3.832", "Si -0.286 -0.469 1.416", "Si -1.561 1.469 1.038", "H 1.261 -0.393 1.361", "O -0.470 -0.874 -1.575", "O 0.489 -0.618 -0.264", "O -0.149 1.318 -2.867", "O 1.823 1.720 -1.059", "O 0.915 -2.700 -2.787", "H -1.594 -0.443 4.467", "H 0.373 0.903 4.349", "H 0.561 -1.467 4.445", "H -1.078 -1.732 1.300", "H -0.750 2.679 1.357", "H -2.041 1.622 -0.364", "H -2.755 1.501 1.929", "H 0.061 -1.596 -2.058", "H 2.723 1.540 -1.368", "H -0.370 0.001 -2.114", "H 0.600 1.665 -2.318", "H -0.889 1.926 -2.710", "H 1.494 0.863 -0.702", "H 1.520 -3.140 -2.167", "H 0.362 -3.413 -3.144"], "the products' complex": ["Si -0.817 -2.903 -0.481", "Si -0.056 -0.988 -1.612", "Si 2.169 -0.525 -0.997", "H -2.081 0.182 0.192", "O 0.001 2.669 -0.974", "O -1.083 0.279 -1.257", "O -2.485 0.032 1.081", "O 1.102 2.343 1.477", "O -0.111 0.102 2.464", "H -0.618 -2.760 0.986", "H -2.261 -3.155 -0.739", "H -0.040 -4.083 -0.947", "H -0.084 -1.262 -3.079", "H 2.659 0.742 -1.603", "H 2.303 -0.427 0.479", "H 3.035 -1.639 -1.472", "H 0.674 1.535 1.861", "H 0.724 2.825 -1.600", "H -3.046 0.806 1.240", "H -0.991 0.055 2.013", "H -0.682 1.199 -1.206", "H 0.435 2.601 -0.082", "H 0.364 -0.687 2.162", "H 0.889 3.060 2.094"], "saddle 3": ["Si -0.391 -1.287 1.665", "Si -0.317 0.936 0.894", "Si -0.791 2.232 2.818", "H 1.260 1.155 1.048", "O -0.212 1.410 -2.034", "O 0.586 1.331 -0.591", "O 0.816 -2.353 -2.217", "O 2.518 -0.443 -1.435", "O -1.170 -0.824 -2.431", "H -0.056 -2.279 0.603", "H 0.575 -1.518 2.779", "H -1.746 -1.654 2.173", "H -1.662 1.064 0.195", "H -2.173 2.014 3.343", "H -0.679 3.698 2.546", "H 0.156 1.948 3.937", "H 3.094 -0.670 -0.689", "H -0.900 2.071 -1.835", "H 1.515 -1.714 -1.898", "H 0.686 -2.976 -1.485", "H -0.785 0.173 -2.233", "H 1.883 0.225 -1.077", "H -1.833 -1.037 -1.751", "H -0.375 -1.502 -2.326"], "saddle 4": ["Si -2.207 1.102 0.235", "Si -1.146 -0.294 1.797", "Si -0.729 0.644 3.910", "H 0.381 -0.508 1.229", "O 2.727 -1.147 -0.686", "O 1.288 -0.800 0.411", "O 2.218 0.969 -2.248", "O -0.187 0.154 -3.218", "O -0.353 -1.838 -1.381", "H -2.580 0.338 -0.979", "H -3.430 1.676 0.855", "H -1.278 2.201 -0.125", "H -1.732 -1.658 1.871", "H -2.023 0.881 4.602", "H 0.105 -0.282 4.718", "H -0.018 1.934 3.732", "H 3.389 -0.952 -0.003", "H 0.686 -1.234 -0.279", "H 2.477 0.195 -1.670", "H 2.916 1.033 -2.917", "H -0.838 0.853 -3.051", "H 0.681 0.525 -2.910", "H -0.354 -1.152 -2.100", "H 0.007 -2.639 -1.791"]}, "notes_on_the_results": {"doubts": ["For saddle 4: Its closed shell is unstable: letting the spins polarise lowers PBE0's energy by 0.01 eV in a small basis, but the energies are the closed shell's."]}, "run_times": ["search by a learned potential (OrbMol-v2) plus a model of solvation, 2 runs (24 atoms): 216 to 668 s each on 32 vCPUs (AMD EPYC).", "convergence of saddles, with the descents to their ends, by B3LYP-D4 in C-PCM water, in PySCF, 4 runs (24 atoms): 372 to 774 s each on 8 vCPUs (AMD EPYC).", "relaxation of the lowest candidates by B3LYP-D4 in C-PCM water, in PySCF, 4 runs (24 atoms): 52 to 426 s each on 8 vCPUs (AMD EPYC, Intel Xeon).", "vibrations by B3LYP-D4 in C-PCM water, in PySCF, 7 runs (24 atoms): 394 to 606 s each on 16 vCPUs (AMD EPYC, Intel Xeon).", "def2-TZVPD single points in PySCF, in four functionals in SMD water, and in ωB97M-V also in C-PCM and a vacuum, 13 runs (3 to 24 atoms): 18 to 865 s each on 4 vCPUs (AMD EPYC, Intel Xeon).", "search by a learned potential (OrbMol-v2) plus a model of solvation, 4 runs (11 to 13 atoms): 17 to 167 s each on 16 vCPUs (AMD EPYC).", "relaxation of the lowest candidates by B3LYP-D4 in C-PCM water, in PySCF, 5 runs (3 to 13 atoms): 17 to 130 s each on 4 vCPUs (AMD EPYC).", "vibrations by B3LYP-D4 in C-PCM water, in PySCF, 5 runs (3 to 13 atoms): 7 to 205 s each on 4 vCPUs (AMD EPYC, Intel Xeon).", "search by a learned potential (OrbMol-v2) plus a model of solvation, 2 runs (3 to 4 atoms): 10 to 60 s each on 4 vCPUs (AMD EPYC)."]}